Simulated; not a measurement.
{"step": "Mo((CH3)3CN)* → Mo(CH3C(CH2)(CH3)N)* + H*", "face": "tetragonal MoSi₂(112)", "about": "Part of a network of reactions for the thermal atomic layer deposition of MoSi2 on itself. The slab was cut from the crystal at rev-vdW-DF2's lattice (a = 3.215, c = 7.867 Å), and is 8.3 Å thick, with its lowest 57% of atoms held and Si outermost. In rev-vdW-DF2 it had the lowest surface energy of 19 endings of 9 low-index faces that aren't polar, each in its smallest cell, at chemical potentials midway between those of the film's equilibria with its two neighbouring solids. In rev-vdW-DF2's tests of this slab with Cl, CO and an adatom, a finer k-mesh than the energies' moved an energy of adsorption by up to 0.02 eV (1.8%), a wider cell (where the site was the same) by 0.03 eV (2.3%), and more held layers by 0.09 eV (7.4%), where the percentages are of those energies' mean size. Its outer atoms shift off their symmetric places, in patterns that lie within 0.02 eV a cell of one another. The film is taken to be this form of the crystal, though it may grow in another, or be amorphous.", "method": "Plane-wave PAW DFT in our DFT code. rev-vdW-DF2 made the structures and vibrations, from starts that learned potentials proposed, and r²SCAN+rVV10, optB88-vdW and RPBE are single points on those structures. optB88-vdW is close kin to rev-vdW-DF2, so their agreement shows little, and RPBE has no dispersion, so it binds large fragments too weakly. A star marks what is adsorbed. Each fragment is alone in its cell on a clean face, where a film that grows is crowded and rough. Energies are electronic, with no zero-point energy unless they say so. The slab is Mo24Si60, with its lowest 48 atoms held, in a cell of 1.24 nm² by 27.5 Å, with a dipole correction. Its k-mesh is 2×2 shifted for structures and 3×3 for energies, which are extrapolated from a Gaussian smearing of 0.2 eV. Each energy had a search for lower electronic states. rev-vdW-DF2's also tested for a magnet, and the other methods have spin only where it found one. Wavenumbers are with the slab held still, so by the reduced mass the stretch of a bond to one of its atoms is too low, by up to about half where that atom is much the lighter. Reactants and products are each at their lowest found, and apart, from runs that aren't among those timed here. Atoms count as bonded within 1.22 times the sum of their covalent radii plus 0.1 Å, and hollows of different stacking aren't told apart.", "search": "The learned potential PET-MAD began 18 scans and 40 guesses with the bonds half made, and refined the lowest, which it also tried at 24 other places. Another learned potential climbed from 32 copies of the lowest tops. DFT tried 2 of the lowest paths, and a lower one may exist. Moves between sites and conformers are taken to be faster than the step. One calculator jumped between all these structures, which is the likely cause of any warning on its trajectory's energy.", "known_errors": ["Against 15 barriers of small molecules on Ru, Rh, Ir and NiAl, derived from measurements (three are those of functionals that match molecular beams, one of them RPBE), the mean absolute error was 0.41 eV (46% of the mean size) in rev-vdW-DF2, 0.50 (55%) in r²SCAN+rVV10, 0.35 (39%) in optB88-vdW and 0.16 (18%) in RPBE. On average rev-vdW-DF2 put the 7 from the gas 0.56 eV (77%) too low, the 5 splittings on the surface 0.29 eV (31%) too low and the 3 recombinations 0.28 eV (22%) too high. In rev-vdW-DF2, 29 differences between them of over 0.2 eV (0.87 on average) were 58% off, and 86% had the right sign. So rev-vdW-DF2 missed our pass mark (0.2 eV and 25%, with differences under 50% off and 85% right in sign). RPBE met it. Trends between faces are barely tested. No measured case had a halogen, a precursor or a large ligand, or was on Mo or a silicide.", "In all 26 whole reactions that were checked against tabulated enthalpies (of metal halides, carbonyls and RuO₄), all four methods put the way from the gaseous precursor to the film too far uphill, by a mean 1.6 to 1.9 eV a molecule (47% to 57% of the mean size). Their spread doesn't show this error, and how it's shared among the steps is unknown.", "A random 162 steps were searched again on PET-MAD alone, about three times as hard and from another seed. In rev-vdW-DF2 its top was over 0.1 eV lower (about 14% of a typical barrier) in 24, and that much higher in 11. Only 10 of the lower ones were converged saddles that lead to the products, and those were at most 0.5 eV lower.", "As a test of the program alone, VASP made r²SCAN+rVV10 single points on the same structures for 1099 steps of smaller fragments without spin. Its barriers differed from our DFT code's by a mean 0.004 eV (0.6% of their mean size), and by at most 0.03."], "outcome": "The top is a saddle that was converged on DFT's forces, with a negative curvature along its mode. DFT relaxations from its two sides gave the structures before and after it. Those could stop at 0.05 eV/Å, so either may be a shelf and no true minimum.", "top_above_the_reactants_eV": {"rev-vdW-DF2": 1.04, "r²SCAN+rVV10": 1.13, "optB88-vdW": 1.11, "RPBE": 1.16, "range": "0.12 eV, 11% of their mean size (0.09 eV without RPBE)"}, "reaction_energy_eV": {"rev-vdW-DF2": -0.11, "r²SCAN+rVV10": -0.06, "optB88-vdW": -0.12, "RPBE": -0.08, "range": "0.06 eV, of values near zero (0.06 eV without RPBE)", "signs": "agree"}, "rates": {"about": "By transition-state theory, at kT/h over the highest in free energy of the top and the two sides, with no tunnelling, diffusion or count of equivalent paths. Where two fragments meet, a constant is per site, and is to be multiplied by both coverages. The adsorbate's atoms vibrate harmonically on a rigid slab, with imaginary modes and those under 50 cm⁻¹ raised to that, which understates the entropy of what is loosely bound.", "°C": [200, 300, 400], "forward": {"rev-vdW-DF2_zero_point_change_to_the_top_eV": -0.17, "rev-vdW-DF2_prefactor_over_the_top_at_300_°C_per_s": "1.6e+12", "log10_rate_constant_per_s": {"rev-vdW-DF2": [2.8, 4.5, 5.7], "r²SCAN+rVV10": [1.9, 3.7, 5.0], "optB88-vdW": [2.1, 3.9, 5.2], "RPBE": [1.5, 3.4, 4.8], "range": [1.3, 1.1, 0.9], "range_without_RPBE": [0.9, 0.8, 0.7]}}, "backward": {"rev-vdW-DF2_zero_point_change_to_the_top_eV": -0.06, "rev-vdW-DF2_prefactor_over_the_top_at_300_°C_per_s": "1.2e+13", "log10_rate_constant_per_s": {"rev-vdW-DF2": [1.4, 3.5, 5.0], "r²SCAN+rVV10": [1.0, 3.2, 4.7], "optB88-vdW": [0.5, 2.8, 4.4], "RPBE": [0.4, 2.7, 4.3], "range": [1.0, 0.8, 0.7], "range_without_RPBE": [0.9, 0.7, 0.6]}}}, "in_rev-vdW-DF2": {"apart": {"Mo((CH3)3CN)*": "Mo to 2 Mo and 5 Si; N to 1 Si", "Mo(CH3C(CH2)(CH3)N)*": "Mo to 2 Mo and 5 Si; C to 1 Si", "H*": "H to 1 Si"}, "along_the_path": {"before": {"eV_against_the_top_on_the_structures_mesh": -1.04, "parting_C7–H9_Å": 1.11, "bonded": "Mo to 2 Mo and 5 Si; N to 1 Si"}, "top": {"eV_against_the_top_on_the_structures_mesh": 0.0, "parting_C7–H9_Å": 1.78, "bonded": "Mo to 2 Mo and 5 Si; H to 1 Si; N to 1 Si"}, "after": {"eV_against_the_top_on_the_structures_mesh": -0.1, "parting_C7–H9_Å": 2.34, "bonded": "Mo to 2 Mo and 5 Si; H to 1 Si; N to 1 Si"}}, "at_the_top": {"bonds_to_the_slab_Å": {"Mo1–Si(s)": [2.51, 2.53, 2.6, 2.61, 2.65], "Mo1–Mo(s)": [3.19, 3.29], "H9–Si(s)": [1.9], "N15–Si(s)": [1.74]}, "own_bonds_Å": {"C2–C6": 1.53, "Mo1–C7": 2.28, "C6–C7": 1.55, "Mo1–H9": 1.76, "C6–C11": 1.53, "Mo1–N15": 2.02, "C6–N15": 1.46}, "bader_charge_e": -0.78, "bader_charges_e": {"Mo1": 0.72, "C2": 0.01, "C6": 0.39, "C7": -0.24, "C11": 0.03, "N15": -1.48}, "work_function_eV": {"clean": 4.58, "with_it": 4.24}, "d_band_centre_of_the_bonded_atoms_when_clean_eV": -0.28, "largest_move_of_a_slab_atom_Å": 0.41, "wavenumbers_cm-1": "641i 64 76 109 134 156 190 217 250 274 291 344 368 413 484 515 549 629 695 794 900 914 951 997 1003 1048 1149 1174 1208 1336 1352 1378 1421 1427 1438 1450 1741 2929 2936 2940 2999 3005 3009 3017 3021", "structure_Å": "Mo1 0.00 0.00 0.84; C2 -1.61 2.66 2.98; H3 -1.29 3.12 3.92; H4 -1.09 3.16 2.15; H5 -2.69 2.83 2.85; C6 -1.31 1.16 2.98; C7 0.21 0.86 2.94; H8 0.47 -0.08 3.47; H9 1.21 1.09 1.50; H10 0.83 1.67 3.32; C11 -2.00 0.49 4.18; H12 -3.09 0.66 4.13; H13 -1.62 0.91 5.12; H14 -1.82 -0.59 4.16; N15 -1.73 0.50 1.74; Si(s) 0.07 -0.02 -1.76; Mo(s) -0.71 2.38 -1.16; Mo(s) 2.49 -0.79 -1.16; Si(s) 1.67 1.53 -0.30; Si(s) -1.58 -1.62 -0.54; Si(s) -2.38 0.84 0.16; Si(s) 0.77 -2.28 0.13"}}, "run_times": ["a search for a fragment's poses with the learned potential PET-MAD (99 atoms): 856 s on 16 vCPUs (AMD EPYC).", "a search for a step's saddles with the learned potential PET-MAD (99 atoms): 997 s on 16 vCPUs (AMD EPYC).", "rev-vdW-DF2 search for a saddle and its ends in our DFT code, with the learned potential PET-MAD choosing the steps (99 atoms): 3,012 s on 16 vCPUs (Intel Xeon).", "rev-vdW-DF2 relaxation of a slab in our DFT code (84 atoms): 23 s on 16 vCPUs (AMD EPYC).", "rev-vdW-DF2 single point on a slab in our DFT code, with a search for lower electronic states, 3 runs (84 to 99 atoms): 18 to 245 s each on 16 vCPUs (AMD EPYC).", "r²SCAN+rVV10 single point on a slab in our DFT code, with a search for lower electronic states, 2 runs (84 to 99 atoms): 123 to 180 s each on 16 vCPUs (AMD EPYC).", "optB88-vdW single point on a slab in our DFT code, with a search for lower electronic states, 2 runs (84 to 99 atoms): 34 to 46 s each on 16 vCPUs (AMD EPYC).", "RPBE single point on a slab in our DFT code, with a search for lower electronic states, 2 runs (84 to 99 atoms): 23 to 44 s each on 16 vCPUs (AMD EPYC).", "searches for saddles and their ends with a learned potential, and not DFT (99 atoms): 36 s on one shared H100.", "rev-vdW-DF2 force constants of an adsorbate by finite differences in our DFT code, 3 runs (99 atoms): 441 to 853 s each on 16 vCPUs (AMD EPYC, Intel Xeon)."]}